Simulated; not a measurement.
{"formula": "Ag2PtF6", "space_group": "R-3", "property": "Bader charges", "method": {"name": "r²SCAN+rVV10, with Bader's analysis of the density", "program": "our DFT code", "known_error": "In our tests on over 100 crystals, our DFT code's and VASP's mean charges of an element differed by 0.01 e in the median, and by about 0.3 e at most, in perchlorates, where our DFT code's match a calculation with all the electrons."}, "notes": ["A Bader charge is not an oxidation state: in a salt it's usually smaller, and in an alloy it also counts how the atoms share the space.", "Our own script averages the atoms' charges, and gives any maximum of the density on a bond between two like atoms of a non-metal or metalloid to those atoms.", "The values leave out spin–orbit coupling.", "The remaining notes are on the crystal's structure and ground state.", "r²SCAN+rVV10 puts Cu's and Ag's filled d levels too high, so such a compound's gap is typically 1 to 2 eV too narrow, and can close."], "caution": "The crystal's structure or ground state is in some doubt; see the notes after the results.", "structure": {"cell": {"a": 6.052, "c": 11.534}, "sites": [["Ag", "6c", 0, 0, 0.2899], ["Pt", "3a", 0, 0, 0], ["F", "18f", 0.0412, 0.2926, 0.0879]], "relaxed_in": "r²SCAN+rVV10", "starting_structure": "a calculated one, made by putting other elements into a structure from the Materials Project or the Crystallography Open Database and relaxing it with the learned potential PET-OMat"}, "values": {"mean_charges_e": {"Ag": 0.83, "Pt": 1.97, "F": -0.6}, "mean_basin_volumes_Å3": {"Ag": 18.5, "Pt": 11.9, "F": 12.2}}, "ground_state": {"method": "r²SCAN+rVV10", "program": "our DFT code", "energy_above_hull_meV_per_atom": 0, "magnetic_order": "none"}, "notes_on_the_results": {"notes": ["The remaining notes are on the crystal's structure and ground state.", "The crystal's relaxation moved far from the starting structure."]}, "run_times": {"this_property": ["Our DFT code, r²SCAN+rVV10 single point with Bader charges (9 atoms, 7×7×7 k-mesh): 11 s on 4 vCPUs (AMD EPYC)."]}}